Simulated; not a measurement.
{"series": "Exchange of H in BH3 with a co-reactant, in the gas", "what_changes": "the co-reactant", "about": "These values are gathered from the members' own records, and the series may have further members that aren't given here. A pair of members is compared in the methods that have both. The methods disagree on it if two put it in opposite orders, each by more than any stated margin, and it's otherwise too close to tell if one is within that margin. Signs are counted likewise. A percentage is null where the mean size is within the margin. Agreement between methods doesn't show that they're right.", "quantities": [{"quantity": "the reaction's enthalpy at 298 K, in kJ/mol", "methods_and_checks": ["Single points, in Gaussian bases, on PBE0-D3(BJ) structures, with shared vibrational and spin–orbit terms. CCSD(T) is in a triple-zeta basis, with MP2's correction to quadruple zeta. A member may never have been made. The check that follows covers only the members that are marked as within it. On 30 measured exchange enthalpies (nearly all the mean, per ligand, of replacing all of a centre's halides, methyls or hydrides with HF or water), ωB97M-V is off by a mean of 5 kJ/mol (11%), and passes the marks that were set beforehand."], "members": [{"member": "HF, which leaves F on the centre and gives H–H", "note": "It's within the check.", "ωB97M-V": -136.0, "PBE0-D3(BJ)": -132.5, "r²SCAN-D4": -143.2, "ωB97M(2)": -135.4, "CCSD(T)": -134.2}, {"member": "NH3, which leaves NH2 on the centre and gives H–H", "ωB97M-V": -139.0, "PBE0-D3(BJ)": -140.4, "r²SCAN-D4": -145.2, "ωB97M(2)": -138.7, "CCSD(T)": -136.3}, {"member": "H2O, which leaves OH on the centre and gives H–H", "note": "It's within the check.", "ωB97M-V": -134.0, "PBE0-D3(BJ)": -132.8, "r²SCAN-D4": -140.7, "ωB97M(2)": -134.1, "CCSD(T)": -132.6}, {"member": "H2S, which leaves SH on the centre and gives H–H", "ωB97M-V": -86.9, "PBE0-D3(BJ)": -93.8, "r²SCAN-D4": -99.1, "ωB97M(2)": -88.1, "CCSD(T)": -87.5}], "agreement": {"margin": 4.0, "all methods": {"on_each_member's_sign": {"agree": 4, "disagree": 0}, "on_each_pair's_order": {"agree": 3, "disagree": 0, "too_close_to_tell": 3}}, "PBE0-D3(BJ) against ωB97M-V": {"on_each_member's_sign": {"agree": 4, "disagree": 0}, "on_each_pair's_order": {"agree": 4, "disagree": 0, "too_close_to_tell": 2}, "mean_difference": -0.9, "mean_absolute_difference_as_percent_of_the_mean_size": 2.6, "mean_absolute_difference_in_changes_between_members_as_percent_of_their_mean_size": 21.4}, "r²SCAN-D4 against ωB97M-V": {"on_each_member's_sign": {"agree": 4, "disagree": 0}, "on_each_pair's_order": {"agree": 4, "disagree": 0, "too_close_to_tell": 2}, "mean_difference": -8.07, "mean_absolute_difference_as_percent_of_the_mean_size": 6.5, "mean_absolute_difference_in_changes_between_members_as_percent_of_their_mean_size": 11.7}, "ωB97M(2) against ωB97M-V": {"on_each_member's_sign": {"agree": 4, "disagree": 0}, "on_each_pair's_order": {"agree": 4, "disagree": 0, "too_close_to_tell": 2}, "mean_difference": -0.1, "mean_absolute_difference_as_percent_of_the_mean_size": 0.4, "mean_absolute_difference_in_changes_between_members_as_percent_of_their_mean_size": 3.7}, "CCSD(T) against ωB97M-V": {"on_each_member's_sign": {"agree": 4, "disagree": 0}, "on_each_pair's_order": {"agree": 3, "disagree": 0, "too_close_to_tell": 3}, "mean_difference": 1.33, "mean_absolute_difference_as_percent_of_the_mean_size": 1.3, "mean_absolute_difference_in_changes_between_members_as_percent_of_their_mean_size": 6.5}}}, {"quantity": "the saddle point's enthalpy over the separate reactants at 298 K, in kJ/mol", "methods_and_checks": ["Single points, in Gaussian bases, on PBE0-D3(BJ) structures, with shared vibrational and spin–orbit terms. CCSD(T) is in a triple-zeta basis, with MP2's correction to quadruple zeta. A member may never have been made. The check that follows covers only the members that are marked as within it. A check on 9 measured activation energies (of β-hydride elimination from alkyls of B, Al and Ga, and of the decay of SiH4, Si2H6 and GeH4) missed its marks, as only 5 gave a saddle in PBE0. With ωB97M-V added for such saddles, 9 of the same cases give one, and ωB97M-V is off by a mean of 10 kJ/mol (6.3%), and most on Si2H6, whose saddle lies under its products. Its changes between like molecules are 83% off, and too few are clear for a verdict. Any complex of the two reactants isn't calculated here. Where a Lewis acid meets a base such as NH3 or H2O, the barrier from their complex can be higher by 100 kJ/mol or more."], "members": [{"member": "HF, which leaves F on the centre and gives H–H", "ωB97M-V": 34.4, "PBE0-D3(BJ)": 21.5, "r²SCAN-D4": 13.5, "ωB97M(2)": 39.4, "CCSD(T)": 46.3}, {"member": "NH3, which leaves NH2 on the centre and gives H–H", "ωB97M-V": 28.6, "PBE0-D3(BJ)": 6.1, "r²SCAN-D4": 8.2, "ωB97M(2)": 32.9, "CCSD(T)": 38.2}, {"member": "H2O, which leaves OH on the centre and gives H–H", "ωB97M-V": 35.1, "PBE0-D3(BJ)": 16.4, "r²SCAN-D4": 12.8, "ωB97M(2)": 38.7, "CCSD(T)": 43.8}, {"member": "H2S, which leaves SH on the centre and gives H–H", "ωB97M-V": 15.3, "PBE0-D3(BJ)": -14.4, "r²SCAN-D4": -15.1, "ωB97M(2)": 18.9, "CCSD(T)": 22.3}], "agreement": {"margin": 4.0, "all methods": {"on_each_member's_sign": {"agree": 3, "disagree": 1}, "on_each_pair's_order": {"agree": 5, "disagree": 0, "too_close_to_tell": 1}}, "PBE0-D3(BJ) against ωB97M-V": {"on_each_member's_sign": {"agree": 3, "disagree": 1}, "on_each_pair's_order": {"agree": 5, "disagree": 0, "too_close_to_tell": 1}, "mean_difference": -21.0, "mean_absolute_difference_as_percent_of_the_mean_size": 73.9, "mean_absolute_difference_in_changes_between_members_as_percent_of_their_mean_size": 83.1}, "r²SCAN-D4 against ωB97M-V": {"on_each_member's_sign": {"agree": 3, "disagree": 1}, "on_each_pair's_order": {"agree": 5, "disagree": 0, "too_close_to_tell": 1}, "mean_difference": -23.5, "mean_absolute_difference_as_percent_of_the_mean_size": 82.9, "mean_absolute_difference_in_changes_between_members_as_percent_of_their_mean_size": 48.2}, "ωB97M(2) against ωB97M-V": {"on_each_member's_sign": {"agree": 4, "disagree": 0}, "on_each_pair's_order": {"agree": 5, "disagree": 0, "too_close_to_tell": 1}, "mean_difference": 4.12, "mean_absolute_difference_as_percent_of_the_mean_size": 14.6, "mean_absolute_difference_in_changes_between_members_as_percent_of_their_mean_size": 7.5}, "CCSD(T) against ωB97M-V": {"on_each_member's_sign": {"agree": 4, "disagree": 0}, "on_each_pair's_order": {"agree": 5, "disagree": 0, "too_close_to_tell": 1}, "mean_difference": 9.3, "mean_absolute_difference_as_percent_of_the_mean_size": 32.8, "mean_absolute_difference_in_changes_between_members_as_percent_of_their_mean_size": 23.9}}}]}